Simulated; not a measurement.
{"formula": "Y6SnSb2Te3", "space_group": "C2/m", "property": "plasma frequency and Fermi velocity", "method": {"name": "r²SCAN+rVV10", "program": "The DFT code and BoltzTraP2 26.3.1", "known_error": "In our tests on 28 metals, its plasma frequencies missed the measured ones by 13% in the median and were mostly too high, most of all in the magnets Fe and FeSn, at 1.7 and 2.6 times the measured."}, "notes": ["BoltzTraP2 interpolated the bands from 1171 irreducible k-points. The sums over the Fermi surface are at 300 K, without spin–orbit coupling. The plasma frequency is Drude's, unscreened. All electrons are taken to have one mean free path λ, which isn't calculated. Correlations that make electrons heavier are left out."], "values": {"plasma_frequency_eV": 3.84, "rms_fermi_velocity_1e5_m_per_s": 7.5, "resistivity_times_mean_free_path_1e-16_ohm_m2": 25.5, "lowest_plasma_frequency_eV": 3.67, "highest_plasma_frequency_eV": 3.95, "resistivity_times_mean_free_path_along_best_axis_1e-16_ohm_m2": 24.2, "resistivity_times_mean_free_path_along_worst_axis_1e-16_ohm_m2": 27.7}, "structure": {"cell": {"a": 19.051, "b": 4.368, "c": 8.737, "beta": 103.35}, "sites": [["Y", "4i", 0.1623, 0, 0.0879], ["Y", "4i", 0.1691, 0, 0.577], ["Y", "4i", 0.4983, 0, 0.76], ["Sn", "2a", 0, 0, 0], ["Sb", "4i", 0.3331, 0, 0.6662], ["Te", "2c", 0, 0, 0.5], ["Te", "4i", 0.3321, 0, 0.1669]], "relaxed_in": "r²SCAN+rVV10", "starting_structure": "a calculated one from the Alexandria database"}, "ground_state": {"method": "r²SCAN+rVV10", "program": "dft", "energy_above_hull_meV_per_atom": 6, "magnetic_order": "none"}, "notes_on_the_results": {"notes": ["The plasma frequency is 3.95 eV along b, 3.88 at 24° from the normal to the ab plane and 3.67 at 2° from [10−1], with a root mean square of 3.84. On their own k-mesh, these sums have 0.30 states per eV and atom at the Fermi level.", "The resistivity times λ is 24.2 × 10⁻¹⁶ Ω m² along b, 25.0 at 16° from the normal to the ab plane and 27.7 at 16° from a, with a harmonic mean of 25.5."]}, "run_times": {"this_property": ["r²SCAN+rVV10 single point with band energies, 7 runs (12 atoms, 135 k-points): from 15 s (bands at 69 k-points) to 78 s (bands at 1,171 k-points) on 16 vCPUs (AMD EPYC), summing to 4.0 min.", "BoltzTraP2, band interpolation and Boltzmann transport, 4 runs (12 atoms, 5 bands): from 3 s (69 irreducible k-points) to 7 s (1,171 irreducible k-points) on 4 vCPUs (Intel Xeon), summing to 18 s.", "Together these used 66 vCPU-minutes."]}}